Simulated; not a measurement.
{"formula": "Fe2AuBr8", "space_group": "C2/m", "property": "refractive index and optical absorption", "method": {"name": "r²SCAN+U+rVV10 by independent particles, moved to HSE06's gap, without excitons, local fields, phonons or spin–orbit coupling", "program": "dft", "known_error": "We have no test on magnets, and in our tests on 54 other crystals with direct gaps over 1.2 eV, it missed the refractive index measured below the gap by 3% on average."}, "notes": ["HSE06 can hold up moments and open a false gap in a compound that is really a metal, as many with one d electron or a mixed valence are.", "The onsets share the error of HSE06's gap. In our tests on 44 magnetic insulators of 3d metals, HSE06 missed the measured gap, mostly an edge of absorption, by 0.7 eV on average, and was usually too wide.", "The remaining notes are on the crystal's structure and ground state.", "In our tests on five chlorides and bromides, the gap in r²SCAN with a U was up to 1.5 eV too narrow.", "r²SCAN+U+rVV10 can choose the wrong magnetic order, or give one to a crystal that really has none."], "caution": "Some of these results are doubtful; see the notes after them.", "values": {"refractive_index_at_long_wavelengths": 2.34, "electronic_permittivity": 5.5, "refractive_index_at_589_nm": 2.67, "refractive_index_at_589_nm_by_polarisation": {"along b": 2.23, "nearly perpendicular to the bc plane": 2.75, "at 9° from c": 2.99}, "birefringence_at_long_wavelengths": 0.337, "birefringence_at_589_nm": 0.762, "abbe_number": null, "onset_of_direct_absorption_at_1_per_μm_eV": 1.18, "onset_above_band_gap_eV": 0.08, "onset_of_direct_absorption_at_10_per_μm_eV": 2.21, "direct_absorption_at_589_nm_per_μm": 8.9, "efficiency_of_an_ideal_solar_cell_0.5_μm_thick_by_direct_absorption_percent": 24.0}, "structure": {"cell": {"a": 13.202, "b": 7.924, "c": 6.411, "beta": 98.6}, "sites": [["Fe", "4i", 0.177, 0, 0.6319], ["Au", "2a", 0, 0, 0], ["Br", "4i", 0.1678, 0, 0.2517], ["Br", "4i", 0.351, 0, 0.7392], ["Br", "8j", 0.0951, 0.2377, 0.7531]], "relaxed_in": "r²SCAN+U+rVV10 (U = 2.5 eV on Fe)", "starting_structure": "a calculated one from the Open Quantum Materials Database"}, "ground_state": {"method": "r²SCAN+U+rVV10", "program": "dft", "energy_above_hull_meV_per_atom": 102, "magnetic_order": "antiferromagnetic"}, "notes_on_the_results": {"notes": ["Every transition is moved up by 0.70 eV, which makes the least direct gap 1.14 eV, as in HSE06. The band gap in HSE06 is 1.10 eV, and without phonons nothing is absorbed between the two.", "The transition across r²SCAN+U+rVV10's least direct gap is forbidden or nearly so: its Kane energy 2|p|²/m is under 0.01 eV. The first transition at that point whose mean Kane energy is 1 eV or more lies 2.07 eV higher.", "Some polarisation reaches 1 per μm at 1.16 eV, and at 1.33 eV all of them do, a spread of 0.18 eV. The first polarisation lies along a and the last nearly perpendicular to the ab plane, 86° apart.", "Up to 8 eV, the mean ε₂, smoothed by 0.1 eV, has 5 peaks, of which the lowest in energy and the most prominent are 1.9 at 1.4 eV, 5.7 at 2.5 eV, 4.8 at 3.3 eV and 2.3 at 4.5 eV.", "Light of 589 nm lies above the direct gap, so the index there is the real part of a complex one, which we haven't tested and which can change fast with the wavelength. The mean index doesn't rise from 656 nm to 486, where it is 2.91 and 2.29, so it has no Abbe number.", "Sunlight (AM1.5G) offers 44.2 mA/cm² above the band gap of 1.10 eV, of which a film 500 nm thick on a mirror, with no reflection at its front, absorbs 32.4. With only the radiative loss of a perfect absorber with that gap, a film's efficiency would be 24.0%. That is as uncertain as the absorption near the edge.", "The shift exceeds the gap that it corrects, so the strength of the absorption near the edge is uncertain. Where that absorption is strong, the index is uncertain too, even at long wavelengths. In a magnet one shift for all transitions is crude, and those within an ion's own shell, which colour many such crystals, are missing. Local fields would lower the index and the absorption most for light polarised perpendicular to its chains. If p, d or f levels of Au form a band edge, spin–orbit coupling mixes them, which can brighten a weak or forbidden transition, though not one that parity forbids, and can shrink the spread between polarisations.", "The remaining notes are on the crystal's structure and ground state.", "The crystal's relaxation moved far from the starting structure."]}, "run_times": {"this_property": ["HSE06 single point with band energies (22 atoms, 18 k-points, bands at 6 k-points, spin-polarised): 28 s on 32 vCPUs (AMD EPYC).", "r²SCAN+U+rVV10 single point with independent-particle optics (22 atoms, 72 k-points, 36-point k-mesh for the optics, 243 bands, k·p interpolation between the k-points, spin-polarised): 3.3 min on 16 vCPUs (Intel Xeon).", "r²SCAN+U+rVV10 single point with independent-particle optics (22 atoms, 72 k-points, 1 k-point for the optics, 49 empty bands, spin-polarised): 82 s on 16 vCPUs (Intel Xeon).", "Together these used 89 vCPU-minutes."]}}